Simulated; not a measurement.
{"formula": "GdMoO4F", "space_group": "P2_1/c", "property": "band gap", "method": {"name": "HSE06, without phonons or spin–orbit coupling", "program": "dft"}, "notes": ["HSE06's band edges were sought on its k-mesh, at points where the ground state's bands lie at or near their edges, and where its own levels pointed to a narrower gap. So a place that symmetry doesn't fix is usually taken from those bands, and is only rough.", "HSE06 with spin–orbit coupling isn't set up here for magnets.", "Coordinates of k are in the reciprocal axes of the conventional cell.", "The remaining notes are on the crystal's structure and ground state.", "r²SCAN can choose the wrong magnetic order, or give one to a crystal that really has none."], "caution": "The crystal's structure or ground state is in some doubt; see the notes after the results.", "values": {"band_gap_eV": 5.32, "gap_type": "indirect", "valence_top_at": "zone-boundary point k = (0.5, 0, 0)", "conduction_bottom_at": "zone-boundary point k = (0, 0.5, 0.5)", "least_direct_gap_eV": 5.43, "least_direct_gap_at": "near k = (0.08, 0.06, −0.5)", "band_gap_with_spin_orbit_eV": null}, "structure": {"cell": {"a": 5.257, "b": 12.41, "c": 6.74, "beta": 112.95}, "sites": [["Gd", "4e", 0.1385, 0.0527, 0.2993], ["Mo", "4e", 0.4223, 0.1428, 0.8701], ["O", "4e", 0.1953, 0.0661, 0.9606], ["O", "4e", 0.2665, 0.6535, 0.4106], ["O", "4e", 0.308, 0.2257, 0.2927], ["O", "4e", 0.4939, 0.0695, 0.6658], ["F", "4e", 0.0459, 0.5991, 0.9616]], "relaxed_in": "r²SCAN", "starting_structure": "a calculated one from the Materials Project"}, "ground_state": {"method": "r²SCAN", "program": "dft", "energy_above_hull_meV_per_atom": 0, "band_gap_eV": 4.22, "magnetic_order": "antiferromagnetic", "kind_of_order_is_decided_in_this_method": false}, "notes_on_the_results": {"notes": ["The remaining notes are on the crystal's structure and ground state.", "The magnetic order is undecided, since the lowest states are too close to rank with confidence."], "on_the_method": {"known_error": "In our tests on 35 oxides of early transition metals to which it gave over 4 eV, HSE06's gap was always wider than the measured one, mostly an edge of absorption, by 1.0 eV on average."}}, "run_times": {"this_property": ["HSE06 single point with band energies (28 atoms, 12 k-points, bands at 7 k-points, spin-polarised): 3.0 min on 16 vCPUs (AMD EPYC)."]}}